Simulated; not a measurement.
{"formula": "La2RhCuZn4", "space_group": "Amm2", "property": "relaxed structure and formation energy", "method": {"name": "r²SCAN", "program": "dft", "known_error": "On alloys and other crystals with few anions or none in our tests, it missed measured formation enthalpies by 0.05 eV per atom and volumes by 1.5% on average. Its competing phases and elements may have used any of our builds. Put on one zero, their energies agreed within 0.13 meV per atom in nine of ten, but about one magnetic run in fifty ended in another state."}, "notes": ["A learned potential took the relaxation's first steps, and DFT finished it. No distortion of lower symmetry was looked for, except any that an order of spins or orbitals brings, so the crystal may be unstable against one.", "The hull is built from a list of measured and predicted phases of these elements, in the same method. Most of those were relaxed by a learned potential and then loosely by DFT, which in a few left the potential's cell as it was.", "In our tests the cohesive energies of 22 transition metals missed by 0.4 eV per atom on average, and a compound carries its elements' errors in proportion.", "The states at the Fermi level are averaged over about 0.1 eV.", "A label such as La1 counts that element's sites, in the structure's order.", "The formation energy is relative to double hcp La, fcc Rh, fcc Cu and hcp Zn.", "Our list of phases has no other structure of this formula, so none was compared."], "structure": {"cell": {"a": 7.386, "b": 4.233, "c": 9.88}, "sites": [["La", "2a", 0, 0, 0], ["La", "2b", 0.5, 0, 0.1224], ["Rh", "2a", 0, 0, 0.2666], ["Cu", "2b", 0.5, 0, 0.8387], ["Zn", "4c", 0.1989, 0, 0.7153], ["Zn", "4c", 0.3096, 0, 0.4043]], "relaxed_in": "r²SCAN", "before_relaxation": {"source": "a calculated one from the Open Quantum Materials Database", "space_group": "Amm2", "cell": {"a": 7.514, "b": 4.204, "c": 9.918}, "sites": [["La", "2a", 0, 0, 0], ["La", "2b", 0.5, 0, 0.1259], ["Rh", "2a", 0, 0, 0.2712], ["Cu", "2b", 0.5, 0, 0.8405], ["Zn", "4c", 0.2004, 0, 0.7154], ["Zn", "4c", 0.307, 0, 0.4098]]}}, "values": {"formation_energy_eV_per_atom": -0.465, "energy_above_hull_meV_per_atom": 16, "cohesive_energy_eV_per_atom": 3.35, "band_gap_eV": 0.0, "states_at_fermi_level_per_eV_per_atom": 0.44, "unenhanced_sommerfeld_coefficient_mJ_per_K2_per_mol_of_atoms": 1.03, "density_g_per_cm3": 7.59, "volume_Å3_per_atom": 19.31, "magnetic_order": "none", "dimensions_of_bonding": 3, "is_polar": true, "nearest_neighbours_Å": {"Cu–Zn": 2.54, "La–Rh": 2.63, "Rh–Zn": 2.63, "La–Cu": 2.8}, "neighbours": {"La1": "3 Rh (1 at 2.63 and 2 at 3.13 Å), 10 Zn (2 at 3.17, 4 at 3.26 and 4 at 3.34 Å) and 2 La at 3.89 Å", "La2": "3 Cu (1 at 2.80 and 2 at 3.01 Å), 10 Zn (2 at 3.12, 4 at 3.20 and 4 at 3.33 Å) and 2 La at 3.89 Å", "Rh": "6 Zn (4 at 2.63 and 2 at 2.66 Å) and 3 La (1 at 2.63 and 2 at 3.13 Å)", "Cu": "6 Zn (2 at 2.54 and 4 at 2.62 Å) and 3 La (1 at 2.80 and 2 at 3.01 Å)", "Zn1": "1 Cu at 2.54 Å, 2 Rh at 2.63 Å, 4 Zn (3 at 2.94 and 1 at 3.18 Å) and 5 La (1 at 3.17, 2 at 3.20 and 2 at 3.34 Å)", "Zn2": "2 Cu at 2.62 Å, 1 Rh at 2.66 Å, 4 Zn (1 at 2.81, 2 at 2.94 and 1 at 3.18 Å) and 5 La (1 at 3.12, 2 at 3.26 and 2 at 3.33 Å)"}, "lowest_mixture_of_other_formulas": [{"formula": "LaCu2Zn3", "space_group": "P6/mmm", "share_of_atoms": 0.375, "formation_energy_eV_per_atom": -0.313, "structure_is_by_analogy": true}, {"formula": "LaRhZn2", "space_group": "Pnma", "share_of_atoms": 0.25, "formation_energy_eV_per_atom": -0.626, "structure_is_from": "our own calculations"}, {"formula": "LaZn2", "space_group": "Imma", "share_of_atoms": 0.188, "formation_energy_eV_per_atom": -0.4, "structure_is_from": "the Materials Project"}, {"formula": "LaRhZn", "space_group": "Pnma", "share_of_atoms": 0.188, "formation_energy_eV_per_atom": -0.704, "structure_is_from": "the Materials Project"}], "energy_above_that_mixture_meV_per_atom": 16}, "notes_on_the_results": {"notes": ["No lower state came from starting with parallel spins."]}, "run_times": {"relaxation_and_ground_state": ["The learned potential PET-MAD, first guess at the structure, which DFT may not use (8 atoms): 16 s on 4 vCPUs (AMD EPYC).", "r²SCAN single point, 5 runs (8 atoms): from 13 s (72 k-points, spin-polarised) to 43 s (600 k-points) on 4 vCPUs (AMD EPYC), summing to 2.1 min.", "r²SCAN relaxation, 2 runs (8 atoms): 19 s (240 k-points, 9 steps) and 28 s (600 k-points, 6 steps) on 16 vCPUs (AMD EPYC).", "r²SCAN single point with band energies (8 atoms, 288 k-points, bands at 244 k-points): 14 s on 16 vCPUs (AMD EPYC).", "Together these used 26 vCPU-minutes."]}}